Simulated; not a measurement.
{"formula": "C2H3CuO2", "space_group": "P2_1/m", "property": "orbital make-up of the electronic states", "method": {"name": "r²SCAN+rVV10, with Löwdin's projections of the states", "program": "our DFT code", "known_error": "In our tests on 61 crystals, our DFT code and VASP agreed within 0.05 eV on a centre and 1 point on a share nine times in ten, but another choice of orbitals often changes a share by 10 to 60% of itself, and typically moves a centre by 0.1 eV, or by 0.3 for an early metal's d and 0.7 for a metal's p."}, "notes": ["Our DFT code projects the states on free atoms' orbitals, made orthogonal by Löwdin's method, and our own script averages over energy, so counts and shares are approximate.", "A shell's centre is the mean energy of the middle 80% of its filled states, over all its element's atoms, and its marks are the means around their 10% and 90% points. Its count includes its share of the bonds, so a formally empty shell has one too.", "Energies are from the valence-band top, and states are counted down to −12 eV. A shell may have gaps between its marks, so its centre is a mean and needn't be a level. Weight in a distant band can pull a mark far out, and the centre too.", "The shares of the highest filled and the lowest empty state are means over any states that are degenerate with them. Those within 0.3 eV can differ, since a flatter band nearby can outweigh that state.", "The remaining notes are on the crystal's structure and ground state.", "r²SCAN binds monovalent Cu in oxides too weakly against divalent Cu and the metal, by about 0.1 eV for each Cu atom in our test against measurement. So it makes Cu₂O unstable against CuO and Cu, though the real one is stable.", "r²SCAN+rVV10 puts Cu's and Ag's filled d levels too high, so such a compound's gap is typically 0.6 to 1.1 eV too narrow, and can close."], "caution": "Some of these results are doubtful; see the notes after them.", "values": {"filled_shells": {"Cu 3d": {"electrons_per_atom": 9.7, "centre_eV": -1.69, "lower_mark_eV": -3.2, "upper_mark_eV": -0.8}, "H 1s": {"electrons_per_atom": 0.6, "centre_eV": -7.14, "lower_mark_eV": -10.0, "upper_mark_eV": -5.5}, "C 2p": {"electrons_per_atom": 2.5, "centre_eV": -7.42, "lower_mark_eV": -9.4, "upper_mark_eV": -5.0}, "O 2p": {"electrons_per_atom": 4.7, "centre_eV": -6.25, "lower_mark_eV": -10.2, "upper_mark_eV": -3.6}}, "shares_within_0.3_eV_of_the_valence_band_top_percent": {"Cu 3d": 78, "O 2p": 16, "C 2p": 1, "the rest": 5}, "shares_within_0.3_eV_of_the_conduction_band_bottom_percent": {"C 2p": 28, "O 2p": 18, "H 1s": 9, "Cu 3d": 3, "the rest": 42}, "shares_of_the_highest_filled_state_percent": {"Cu 3d": 77, "O 2p": 19, "C 2p": 1, "the rest": 4}, "shares_of_the_lowest_empty_state_percent": {"C 2p": 28, "O 2p": 18, "H 1s": 10, "Cu 3d": 1, "the rest": 44}}, "structure": {"cell": {"a": 5.136, "b": 5.762, "c": 9.839, "beta": 92.63}, "sites": [["Cu", "2e", 0.0875, 0.25, 0.0405], ["Cu", "2e", 0.6618, 0.25, 0.9171], ["H", "2e", 0.4051, 0.25, 0.6259], ["H", "2e", 0.6399, 0.25, 0.4188], ["H", "4f", 0.1264, 0.0977, 0.559], ["H", "4f", 0.3811, 0.0984, 0.3287], ["C", "2e", 0.0741, 0.25, 0.7518], ["C", "2e", 0.1938, 0.25, 0.6161], ["C", "2e", 0.5088, 0.25, 0.3289], ["C", "2e", 0.6546, 0.25, 0.2008], ["O", "2e", 0.2226, 0.25, 0.8585], ["O", "2e", 0.5145, 0.25, 0.0899], ["O", "2e", 0.8277, 0.25, 0.7517], ["O", "2e", 0.9, 0.25, 0.2057]], "relaxed_in": "r²SCAN+rVV10", "starting_structure": "a measured one from the Crystallography Open Database"}, "ground_state": {"method": "r²SCAN+rVV10", "program": "our DFT code", "energy_above_hull_meV_per_atom": 153, "magnetic_order": "none"}, "notes_on_the_results": {"notes": ["What a shell has below the lowest energy that is counted, as in the 2s bands of N, O and F, is left out, so its count can be short. That limit may run through a band here, so the marks and centres of H 1s and O 2p may depend on it.", "The rest of the states lies in shells that aren't named, such as most elements' outer s, or in no orbital, as between the atoms. At the conduction-band bottom it is so large that the named shells are a poor description. Most metals' empty p shells aren't projected on, so their neighbours' counts and shares take in part of that weight.", "The remaining notes are on the crystal's structure and ground state.", "Its volume ends 8% smaller and its cell's b ends 7% shorter than in the measured structure from which it began. The calculation leaves out thermal and zero-point expansion."]}, "run_times": {"this_property": ["Our DFT code, r²SCAN+rVV10 single point with density of states (32 atoms, 75 k-points, 660-point k-mesh for the density of states): 41 s on 16 vCPUs (AMD EPYC)."]}}